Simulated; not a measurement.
{"formula": "MoSe2", "space_group": "P6_3/mmc", "property": "the elastic constants, and the bulk, shear and Young's moduli, in a hybrid", "method": {"name": "small strains in a hybrid, starting from the crystal as relaxed in HSEsol", "program": "dft", "run_in": "HSEsol", "as_run": ["The DFT code strained the relaxed crystal in HSEsol. Its stresses are corrected for a coarse k-mesh by runs of r²SCAN."], "by_quantity": ["bulk modulus: HSEsol, Hill's mean"], "in_general": "The crystal is strained slightly along each independent direction, in the hybrid that relaxed it and its own magnetic order. Each cell's atoms are relaxed on a coarse k-mesh, and r²SCAN's change of stress on a fine one corrects for that, except in a magnetic or correlated insulator, or where a strain nearly closes r²SCAN's gap. The moduli are Hill's means at 0 K. The DFT code relaxes the crystal and each strained cell's atoms, and gives the stresses. Our own scripts combine them and fit the constants."}, "notes": ["The DFT code strained the relaxed crystal in HSEsol. Its stresses are corrected for a coarse k-mesh by runs of r²SCAN."], "caution": "Some of these results are doubtful; see the notes after them.", "structure": {"cell": {"a": 3.252, "c": 13.296}, "sites": [["Mo", "2c", "1/3", "2/3", 0.25], ["Se", "4f", "1/3", "2/3", 0.6261]], "relaxed_in": "HSEsol", "starting_structure": "a calculated one from the Materials Project"}, "values": {"bulk_modulus_in_GPa": 40, "shear_modulus_in_GPa": 32, "Young's_modulus_in_GPa": 76}, "notes_on_the_results": {"notes": ["Elastic constants in GPa (atoms relaxed under strains of about 1%, x along a and y in the plane of a and b): C₁₁ = 200, C₁₂ = 45.6, C₁₃ = 5.8, C₃₃ = 22.6, C₄₄ = 11.8.", "A polycrystal, by Hill's mean: bulk modulus 40.1 GPa, shear modulus 31.9 GPa, Young's modulus 75.6 GPa, Poisson's ratio 0.19. The crystal is so anisotropic that the mean is only a rough guide, since Reuss's and Voigt's bounds put the bulk modulus between 20.5 and 59.7 GPa and the shear modulus between 19.2 and 44.6 GPa.", "Held at the hybrid's lattice and not its own, and with its atoms relaxed, r²SCAN gives a bulk modulus of 53.2 GPa and a shear modulus of 33.8 GPa."]}, "run_times": {"this_calculation": ["r²SCAN relaxation in a fixed cell for the elastic constants, 3 runs (6 atoms, 243 k-points): from 28 s (4 steps) to 34 s (5 steps) on 4 vCPUs (AMD EPYC), summing to 91 s.", "r²SCAN relaxation in a fixed cell for the elastic constants, 2 runs (6 atoms, 243 k-points, 4 steps): 10 to 22 s each on 16 vCPUs (AMD EPYC).", "HSEsol relaxation in a fixed cell for the elastic constants, 4 runs (6 atoms, 72 k-points): from 55 s (3 steps) to 75 s (2 steps) on 16 vCPUs (AMD EPYC), summing to 4.3 min.", "r²SCAN single point for the elastic constants, 8 runs (6 atoms): from 4 s (72 k-points) to 15 s (243 k-points) on 4 vCPUs, summing to 58 s.", "Together these used 87 vCPU-minutes."]}}